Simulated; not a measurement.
{"formula": "InWO4", "space_group": "P2_1/c", "property": "dielectric response", "method": {"name": "r²SCAN+U (U = 3 eV on W) finite displacements for the vibrations and the Born charges, by forces and Berry phases, and HSE06 perturbation theory for the electronic permittivity, at 0 K, in its magnetic order", "program": "dft", "known_error": "In our tests of this method on magnetic insulators in which HSE06 gave a value, most of them with a U, the electronic permittivity was typically 5% from the measured one (12 crystals, whose mean errors reached 10%), and the static one typically 7% (15, many measured at room temperature, whose mean errors reached 21%), but no tested crystal had a moment on a 4d or 5d metal."}, "notes": ["Perturbation theory here doesn't take r²SCAN with spin, so the electronic permittivity is HSE06's, on the same structure.", "The indices and the reflectance, at normal incidence, hold well below the gap and above the vibrations, and the polarisability is by Clausius and Mossotti's relation. A single permittivity is a mean over directions, and the single index and the reflectance follow from the mean electronic permittivity. The principal indices are listed lowest first, and the birefringence is their spread.", "Tensors have x along a and y in the plane of a and b, and a Born tensor is that of the atom at its site's listed position, with a row for each direction of the field. An element's sites are numbered in the structure's order.", "The listed frequencies are harmonic, at Γ and transverse, with each degenerate set given once. Stability away from Γ wasn't calculated.", "The values leave out spin–orbit coupling.", "The remaining notes are on the crystal's structure and ground state.", "The gap in r²SCAN+U may be too narrow, but a U on Mo or W can also open a gap in a crystal that is really a metal.", "The magnetic orders were compared without spin–orbit coupling, which is strong on W, and can change which is lowest.", "r²SCAN+U can choose the wrong magnetic order, or give one to a crystal that really has none.", "A U can give moments to a compound with one d electron that really has none, as it does the metal SrVO₃, and VO₂, whose ions really pair."], "caution": "Some of these results are doubtful; see the notes after them.", "values": {"static_permittivity": 38.2, "electronic_permittivity": 6.83, "ionic_permittivity": 31.3, "refractive_index": 2.61, "principal_refractive_indices": [2.38, 2.624, 2.819], "birefringence": 0.439, "reflectance_below_the_gap": 0.199, "electronic_polarisability_Å3_per_formula_unit": 11.5, "static_permittivity_tensor": [[26.5, 0, -12.2], [0, 52.0, 0], [-12.2, 0, 36.1]], "electronic_permittivity_tensor": [[5.75, 0, -0.43], [0, 6.88, 0], [-0.43, 0, 7.86]], "born_charges_e": [{"site": "In", "mean": 3.67, "tensor": [[4.03, 0.69, 0.61], [0.2, 3.45, -0.58], [0.29, 0.14, 3.54]]}, {"site": "W", "mean": 7.07, "tensor": [[6.49, 0.41, -0.46], [1.13, 7.56, -0.31], [-0.63, -1.51, 7.15]]}, {"site": "O1", "mean": -2.41, "tensor": [[-3.03, 0.9, -0.65], [0.9, -2.09, 0.13], [-0.61, 0.15, -2.11]]}, {"site": "O2", "mean": -2.96, "tensor": [[-2.23, -1.16, 0.57], [-1.3, -3.42, 1.5], [0.78, 1.92, -3.24]]}], "infrared_active_frequencies_cm-1": [94, 105, 107, 120, 131, 188, 190, 233, 238, 255, 266, 270, 284, 382, 400, 469, 525, 539, 558, 615, 619], "permittivity_that_each_adds": [5.54, 0.97, 0.42, 4.45, 1.35, 4.25, 5.09, 1.58, 1.86, 0.57, 0.22, 0.0, 0.06, 1.73, 0.01, 0.67, 1.03, 1.15, 0.24, 0.18, 0.0], "other_optical_frequencies_cm-1": [133, 272, 274, 359, 383, 403, 465, 505, 596, 613, 708, 839], "highest_polar_longitudinal_frequency_cm-1": 734}, "structure": {"cell": {"a": 5.777, "b": 4.72, "c": 5.68, "beta": 110.22}, "sites": [["In", "2a", 0, 0, 0], ["W", "2d", 0.5, 0, 0.5], ["O", "4e", 0.1691, 0.1672, 0.3682], ["O", "4e", 0.3725, 0.7176, 0.6731]], "relaxed_in": "r²SCAN+U (U = 3 eV on W)", "starting_structure": "a calculated one from the Alexandria database"}, "ground_state": {"method": "r²SCAN+U", "program": "dft", "energy_above_hull_meV_per_atom": 38, "magnetic_order": "antiferromagnetic"}, "notes_on_the_results": {"notes": ["Of the 31.3 that the ions add to the mean permittivity, 5.54 comes from the vibration at 94 cm⁻¹ (kinetic energy 50% W, 38% In and 12% O), 5.09 from that at 190 cm⁻¹ (62% O, 20% W and 19% In) and 4.45 from that at 120 cm⁻¹ (54% In, 34% W and 12% O). The polar vibrations' mean frequency, weighted by what each adds and taken over inverse squares, is 145 cm⁻¹.", "The lowest optical vibration's kinetic energy is 50% W, 38% In and 12% O, and the highest one's 100% O.", "Where the gap without exact exchange is narrow or closed, as it is here, HSE06's electronic permittivity can be far off.", "The structure's symmetry forbids piezoelectricity.", "For comparison, the crystal was relaxed again and calculated wholly in PBEsol, with a U of 6.2 eV on W. Its volume there is 0.2% larger. Its gap on the k-mesh is then 1.26 eV. That gives a mean electronic permittivity of 5.69 and a static one of 32.0, with the lowest vibration at 95 cm⁻¹. That relaxation, and any run in PBEsol with phonons or Berry phases, count in this record's times, but not in its values.", "The remaining notes are on the crystal's structure and ground state.", "The crystal lies 38 meV per atom above another structure of this formula, one built by analogy with a form of AlWO₄, in space group Cmmm."]}, "run_times": {"this_property": ["r²SCAN+U finite-difference Γ-point phonons with their ground state (24 atoms, 105 k-points, spin-polarised): 9.1 min on 16 vCPUs (AMD EPYC).", "r²SCAN+U single point with Berry-phase polarisation, 19 runs (24 atoms, 224 k-points, spin-polarised): 22 s to 3.2 min each on 16 vCPUs, summing to 25 min.", "HSE06 single point (24 atoms, 32 k-points, spin-polarised): 4.4 min on 16 vCPUs (AMD EPYC).", "HSE06 DFPT permittivity and Born charges with their ground state (24 atoms, 32 k-points, further k-points of its own for the field's response, spin-polarised): 18 min on 32 vCPUs (AMD EPYC).", "PBEsol+U single point, 4 runs (24 atoms, spin-polarised): from 9 s (24 k-points, light settings) to 15 s (36 k-points) on 4 vCPUs (AMD EPYC), summing to 49 s.", "PBEsol+U single point (24 atoms, 144 k-points, spin-polarised): 16 s on 16 vCPUs (AMD EPYC).", "PBEsol+U search for the lowest filling of the orbitals, 2 runs (24 atoms, 8 k-points, spin-polarised, light settings): 10 to 54 s each on 4 vCPUs (AMD EPYC).", "PBEsol+U relaxation (24 atoms, 36 k-points, spin-polarised, 6 steps): 14 s on 16 vCPUs (AMD EPYC).", "PBEsol+U single point with band energies, 2 runs (24 atoms, 144 k-points, spin-polarised): 16 s (bands at 37 k-points) and 28 s (bands at 93 k-points) on 16 vCPUs (AMD EPYC).", "PBEsol+U DFPT Γ-point phonons, permittivity and Born charges with their ground state (24 atoms, 105 k-points, further k-points of its own for the field's response, spin-polarised): 3.5 min on 16 vCPUs (AMD EPYC).", "Together these used 21 vCPU-hours."]}}